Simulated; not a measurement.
{"formula": "Na2PuF8", "space_group": "I4/mmm", "property": "refractive index and optical absorption", "method": {"name": "r²SCAN by independent particles, moved to HSE06's gap, without excitons, local fields, phonons or spin–orbit coupling", "program": "dft", "known_error": "We have no test on magnets, and in our tests on 54 other crystals with direct gaps over 1.2 eV, it missed the refractive index measured below the gap by 3% on average."}, "notes": ["Spin–orbit coupling, which is left out, splits a partly filled f shell, and may change the gap and this spectrum markedly.", "The onsets share the error of HSE06's gap. We have no test on such magnets, and in our tests on four magnetic dioxides of actinides HSE06 missed the measured gap by 0.3 eV on average.", "Coordinates of k are in the reciprocal axes of the conventional cell.", "The remaining notes are on the crystal's structure and ground state.", "A partly filled 5f shell has several states in r²SCAN, and a calculation can end in one that is up to 0.1 eV per atom above the lowest, with another gap and another ranking of the magnetic orders.", "r²SCAN puts the filled 5f levels of plutonium too high and the empty ones too low, so the real gap may be much wider than r²SCAN's, as it was by 1.5 to 2 eV in our tests of three dioxides.", "With spin–orbit coupling a gap in r²SCAN is usually too narrow, so it needn't be nearer the real one than the gap without.", "r²SCAN can choose the wrong magnetic order, or give one to a crystal that really has none."], "caution": "Some of these results are doubtful; see the notes after them.", "values": {"refractive_index_at_long_wavelengths": 1.68, "electronic_permittivity": 2.83, "refractive_index_at_589_nm": 1.75, "refractive_index_at_589_nm_by_polarisation": {"across c": 1.73, "along c": 1.79}, "birefringence_at_long_wavelengths": 0.059, "birefringence_at_589_nm": 0.08, "abbe_number": null, "onset_of_direct_absorption_at_1_per_μm_eV": 2.75, "onset_above_band_gap_eV": 0.1, "onset_of_direct_absorption_at_10_per_μm_eV": 3.54, "direct_absorption_at_589_nm_per_μm": 0, "efficiency_of_an_ideal_solar_cell_0.5_μm_thick_by_direct_absorption_percent": 4.8}, "structure": {"cell": {"a": 5.493, "c": 10.407}, "sites": [["Na", "4d", 0, 0.5, 0.25], ["Pu", "2a", 0, 0, 0], ["F", "16m", 0.2203, 0.2203, 0.1188]], "relaxed_in": "r²SCAN", "starting_structure": "a calculated one, made by putting other elements into a structure from the Materials Project or the Crystallography Open Database and relaxing it with the learned potential PET-OMat"}, "ground_state": {"method": "r²SCAN", "program": "dft", "energy_above_hull_meV_per_atom": 47, "magnetic_order": "ferromagnetic", "kind_of_order_is_decided_in_this_method": false}, "notes_on_the_results": {"notes": ["Every transition is moved up by 1.94 eV, which makes the least direct gap 2.71 eV, as in HSE06. The band gap in HSE06 is 2.65 eV, and without phonons nothing is absorbed between the two.", "The transition across r²SCAN's least direct gap, at the zone-boundary point k = (0.5, 0, 0.5), is forbidden or nearly so: its Kane energy 2|p|²/m is under 0.01 eV. No transition at that point up to 3.0 eV higher has a mean Kane energy of 1 eV.", "Some polarisation reaches 1 per μm at 2.73 eV, and each has done so by 2.83 eV. But they don't all reach it at once until 3.20 eV. By axis, it is first reached at 3.17 eV across c and 2.74 eV along c.", "Up to 10 eV, the mean ε₂, smoothed by 0.1 eV, has peaks of 1.7 at 4.1 eV, 3.0 at 6.1 eV, 2.1 at 7.4 eV and 2.4 at 8.6 eV.", "The mean index rises by 0.0651 from 656 to 486 nm, for an Abbe number of 11.5, which doesn't count, since the crystal absorbs at or near those wavelengths.", "Sunlight (AM1.5G) offers 4.5 mA/cm² above the band gap of 2.65 eV, of which a film 500 nm thick on a mirror, with no reflection at its front, absorbs 2.2 by direct transitions. With only the radiative loss of a perfect absorber with that gap, a film's efficiency would be 4.8%. That is as uncertain as the absorption near the edge.", "The shift exceeds the gap that it corrects, so the strength of the absorption near the edge is uncertain. Where that absorption is strong, the index is uncertain too, even at long wavelengths. In a magnet one shift for all transitions is crude, and those within an ion's own shell, which colour many such crystals, are missing. Its magnetic order, with its orbitals, has less symmetry than the given structure, and so adds to any difference between polarisations. Domains, or warmth, would average that part out. With Pu, spin–orbit coupling could lower the edge by anything from almost nothing to about 1.2 eV, and no value from this spectrum is corrected for that. If p, d or f levels of Pu form a band edge, spin–orbit coupling mixes them, which can brighten a weak or forbidden transition, though not one that parity forbids, and can shrink the spread between polarisations. r²SCAN misplaces the f levels of Pu, so the transitions from or to them are unreliable.", "The order of its spins splits polarisations that the given structure makes alike, so the spread of the onsets is unsure, and the birefringence may owe something to that order.", "The remaining notes are on the crystal's structure and ground state.", "The ground state's moments on plutonium are the spins alone, without the orbital moments that spin–orbit coupling brings. The real moments on plutonium, and their order, may be quite different, or they may vanish.", "The magnetic order is undecided, since the lowest states are too close to rank with confidence."]}, "run_times": {"this_property": ["HSE06 single point with band energies, 2 runs (11 atoms, 48 k-points, bands at 5 k-points, spin-polarised): 1.9 to 3.4 min each on 16 vCPUs (Intel Xeon).", "PBEsol+U single point, 2 runs (11 atoms, 16 k-points, spin-polarised): 15 to 18 s each on 4 vCPUs (Intel Xeon).", "PBEsol+U search for the lowest filling of the orbitals (11 atoms, 16 k-points, spin-polarised, light settings): 55 s on 4 vCPUs (Intel Xeon).", "r²SCAN single point with independent-particle optics, 2 runs (11 atoms, 245 k-points, spin-polarised): 2.2 min (1 k-point for the optics, 27 empty bands) and 8.6 min (46 empty bands, k·p interpolation between the k-points) on 4 vCPUs (Intel Xeon).", "Together these used 2.2 vCPU-hours."]}}